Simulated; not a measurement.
{"formula": "ReB4", "space_group": "P6_3/mmc", "property": "relaxed structure and ground state", "method": {"name": "r²SCAN+D3", "program": "dft", "in_general": "The crystal is relaxed with density functional theory in a plane-wave PAW code, using r²SCAN+D3, with spin. That is r²SCAN, a meta-GGA functional, with the D3(BJ) correction for dispersion forces. DFT starts from a learned potential's guess (PET-MAD or PET-OMat) where that lies near the starting structure, and from the starting structure too where the guess goes far. A few collinear magnetic orders are tried wherever a moment survives, and the relaxation keeps the starting symmetry unless such an order lowers it. All this is at 0 K, for perfectly ordered crystals, without zero-point energy, spin–orbit coupling or a Hubbard U. D3 adds an attraction between pairs of atoms, whose strength goes by their elements and their numbers of neighbours. It is used with Becke–Johnson damping and without its three-body term. D4 has one, but its pair terms differ too, since they depend on charges and have other fitted numbers. In the binding between layers, chains or molecules, that difference outweighed the triples in about half of 38 crystals that we compared. For some elements the pairs' strength can change abruptly with the number of neighbours, which put steps of up to 75 meV per atom in the energies of their measured crystals as we scaled the cells. Such steps turned up with Cr, Mn, Fe, Co, Ni, Ge, Mo, Tc, Ru, Pd, In, Sn, W, Re, Tl and Pb, though seldom with some of them."}, "notes": ["The dispersion term of r²SCAN+D3 can change abruptly with an atom's number of neighbours. As we scaled measured crystals' cells, this put steps of up to 8 meV per atom in the energies of some with Re. We didn't check this crystal or its elements' references for such a step. One could make its cell and energy wrong."], "structure": {"cell": {"a": 2.918, "c": 10.758}, "sites": [["Re", "2c", "1/3", "2/3", 0.25], ["B", "4f", "1/3", "2/3", 0.0418], ["B", "4f", "1/3", "2/3", 0.6154]], "relaxed_in": "r²SCAN+D3", "starting_structure": "a guess, made by putting its elements into the structure of WB4 from the Open Quantum Materials Database", "before_relaxation": {"space_group": "P6_3/mmc", "cell": {"a": 2.951, "c": 10.999}, "sites": [["Re", "2c", "1/3", "2/3", 0.25], ["B", "4f", "1/3", "2/3", 0.0454], ["B", "4f", "1/3", "2/3", 0.6109]]}}, "values": {"volume_Å3_per_atom": 7.93, "density_g_per_cm3": 9.61, "formation_energy_eV_per_atom": -0.216, "band_gap_eV": 0.0, "magnetic_order": "none"}, "notes_on_the_results": {"notes": ["Relaxed ReB₄: space group P6_3/mmc, 10 atoms in the primitive cell, 7.93 Å³ per atom, 9.61 g/cm³", "Neighbours: Re has 8 B (6 at 2.22 and 2 at 2.24 Å) and 6 Re at 2.92 Å. B1 has 7 B (1 at 1.69, 3 at 1.86 and 3 at 1.91 Å) and 1 Re at 2.24 Å. B2 has 4 B (1 at 1.69 and 3 at 1.86 Å) and 3 Re at 2.22 Å.", "Formation energy: −0.216 eV per atom, from hcp Re (space group P6_3/mmc) and α-rhombohedral B (space group R-3m).", "Magnetism: no moments survive from a start with parallel spins.", "Band gap (r²SCAN+D3): none, so it is a metal. The density of states at the Fermi level, averaged over about 0.1 eV, is 0.18 per eV per atom."]}, "run_times": {"this_calculation": ["The learned potential PET-MAD, first guess at the structure, which DFT may not use (10 atoms): 10 s on 4 vCPUs (AMD EPYC).", "r²SCAN+D3 single point, 4 runs (10 atoms): from 4 s (576 k-points, light settings) to 6 s (576 k-points, spin-polarised, light settings) on 4 vCPUs (AMD EPYC), summing to 21 s.", "r²SCAN+D3 relaxation (10 atoms, 676 k-points, 6 steps): 8 s on 4 vCPUs (AMD EPYC).", "r²SCAN+D3 relaxation (10 atoms, 1,445 k-points, 5 steps): 4 s on 16 vCPUs (AMD EPYC).", "r²SCAN+D3 single point with band energies (10 atoms, 784 k-points, bands at 216 k-points): 7 s on 4 vCPUs (AMD EPYC).", "s-dftd3, D3 dispersion energies at several volumes (10 atoms): 2 s on 4 vCPUs (Intel Xeon).", "Together these used 4.3 vCPU-minutes."]}}